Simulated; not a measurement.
{"formula": "FeNi3Pd4", "space_group": "C2/m", "property": "plasma frequency and Fermi velocity", "method": {"name": "r²SCAN", "program": "The DFT code and BoltzTraP2 26.3.1", "known_error": "In our tests on 28 metals, its plasma frequencies missed the measured ones by 13% in the median and were mostly too high, most of all in the magnets Fe and FeSn, at 1.7 and 2.6 times the measured."}, "notes": ["BoltzTraP2 interpolated the bands from 13208 irreducible k-points. The sums over the Fermi surface are at 300 K, without spin–orbit coupling. The plasma frequency is Drude's, unscreened. All electrons are taken to have one mean free path λ, which isn't calculated. Correlations that make electrons heavier are left out.", "These are the figures of the magnetic order that is given, and can change much with that order.", "The remaining notes are on the crystal's structure and ground state.", "r²SCAN puts the magnetic metals Cr, Fe and Co too low in energy beside many of their compounds, so one that has been made can seem unstable, most of all where that element is among its competing phases.", "r²SCAN can give a metal moments that are too large, or that the real one lacks, and can choose the wrong order."], "values": {"plasma_frequency_eV": 5.6, "rms_fermi_velocity_1e5_m_per_s": 4.15, "resistivity_times_mean_free_path_1e-16_ohm_m2": 9.7, "lowest_plasma_frequency_eV": 5.5, "highest_plasma_frequency_eV": 5.73, "resistivity_times_mean_free_path_along_best_axis_1e-16_ohm_m2": 9.26, "resistivity_times_mean_free_path_along_worst_axis_1e-16_ohm_m2": 10.4, "spin_polarisation_of_current_percent": 66}, "structure": {"cell": {"a": 8.157, "b": 3.818, "c": 7.629, "beta": 117.99}, "sites": [["Fe", "2a", 0, 0, 0], ["Ni", "2c", 0, 0, 0.5], ["Ni", "4i", 0.4987, 0, 0.7491], ["Pd", "4i", 0.2492, 0, 0.875], ["Pd", "4i", 0.2491, 0, 0.3755]], "relaxed_in": "r²SCAN", "starting_structure": "a calculated one from the Alexandria database"}, "ground_state": {"method": "r²SCAN", "program": "dft", "energy_above_hull_meV_per_atom": 68, "magnetic_order": "ferromagnetic"}, "notes_on_the_results": {"notes": ["The plasma frequency is 5.73 eV at 17° from the normal to the ab plane, 5.57 at 17° from a and 5.50 along b, with a root mean square of 5.60.", "The resistivity times λ is 9.26 × 10⁻¹⁶ Ω m² at 9° from the normal to the ab plane, 9.47 along b and 10.4 at 9° from a, with a harmonic mean of 9.70.", "The mean plasma frequency is 5.10 eV for the majority spin and 2.32 eV for the minority spin, which add in squares. In these sums the two spins have 0.13 and 0.78 states per eV and atom, with root-mean-square velocities of 9.87 and 1.86 × 10⁵ m/s. With one relaxation time, the current's spin polarisation is 66%, in favour of the majority spin."]}, "run_times": {"this_property": ["r²SCAN single point with band energies, 50 runs (8 atoms, 882 k-points, spin-polarised): from 31 s (bands at 443 k-points) to 56 s (bands at 320 k-points) on 16 vCPUs (AMD EPYC), summing to 34 min.", "BoltzTraP2, band interpolation and Boltzmann transport, 3 runs (8 atoms): from 48 s (13 bands, 202 irreducible k-points) to 64 s (15 bands, 1,514 irreducible k-points) on 4 vCPUs (AMD EPYC), summing to 2.8 min.", "BoltzTraP2, band interpolation and Boltzmann transport, 2 runs (8 atoms): 74 s (14 bands, 4,437 irreducible k-points) and 8.9 min (15 bands, 13,208 irreducible k-points) on 32 vCPUs.", "Together these used 15 vCPU-hours."]}}